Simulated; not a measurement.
{"formula": "RbZr2(PO4)3", "space_group": "R-3c", "property": "point defect", "of": {"defect": "Nb on Zr's site"}, "method": {"name": "DD-RSH-CAM supercell at one k-point, with the atoms held where r²SCAN left them after a search in PBEsol, and corrected for its size", "program": "VASP 6.6.1, with our DFT code for the band gap and the permittivities, and pydefect 0.10.1 for the correction", "known_error": "Seventeen donors' levels were 0.19 eV from measured ones on average, but the six deeper than 0.1 eV were 0.4 off and the worst 1.7."}, "notes": ["Charges from +1 to −3 were calculated, in a supercell of 108 atoms whose images lie 9.6 Å apart. There, at one mean-value k-point, away from Γ, VASP relaxed 20 defect structures with PBEsol, and then, with r²SCAN, the best at each charge that the defect held. A relaxation stops, often at its first step in the second functional, once it is predicted to gain under 4 meV more in the first or 8 meV in the second, and that gain is counted. One that runs out of steps may have up to 50 meV left. The size correction (after Kumagai and Oba) uses a static permittivity of 9.5 to 9.7 by axis.", "VASP then ran DD-RSH-CAM on six of the defect's structures and on the perfect cell, with the atoms held. Those are the states that were stable in r²SCAN or might become so, with any other spin that lay lowest in PBEsol but that neither of the two could hold, and the hybrid hasn't tested any other charge. The valence-band top is the perfect cell's highest level, moved by r²SCAN's step from its k-point to the true top, and the gap of 9.0 eV is DD-RSH-CAM's by our DFT code. DD-RSH-CAM's share of exact exchange falls from 100% at short range to 35% at long range, which is the inverse of the crystal's electronic permittivity, and is half way between at 0.4 Å. Where a band edge is made of d levels whose shell isn't full, DD-RSH-CAM's gap can be far too wide: by 1 to 3 eV in the monoxides from MnO to NiO (Liu et al., 2020, J. Phys.: Condens. Matter 32, 015502). In our tests it is 0.7 eV too wide in TiO₂, whose shell is empty, and in LiCoO₂, whose cobalt has no moment, it is 6.5 eV where HSE06 gives 4.2.", "The remaining notes are on the crystal's structure and ground state.", "The gap in r²SCAN is typically 20 to 30% too narrow, by our tests."], "caution": "Some of these results are doubtful; see the notes after them.", "structure": {"cell": {"a": 8.707, "c": 24.529}, "sites": [["Rb", "6b", 0, 0, 0], ["Zr", "12c", 0, 0, 0.1511], ["P", "18e", 0.2848, 0, 0.25], ["O", "36f", 0.0262, 0.2017, 0.9004], ["O", "36f", 0.0548, 0.2143, 0.2009]], "relaxed_in": "r²SCAN", "starting_structure": "a calculated one from the Materials Cloud three-dimensional crystals database, as copied in the data set Massive Atomic Diversity"}, "values": {"stable_charges": null, "transition_levels": null}, "ground_state": {"method": "r²SCAN", "program": "our DFT code", "energy_above_hull_meV_per_atom": 0, "magnetic_order": "none"}, "notes_on_the_results": {"notes": ["Its levels in DD-RSH-CAM aren't settled, since not every run finished soundly.", "Counting from the valence-band top, the study from r²SCAN's energies, in HSE06's gap of 6.3 eV, has (+1/0) at 3.79 eV; (0/−1) at 4.88 eV; (−1/−2) at 6.21 eV. That puts (+1/0) 2.54 eV, (0/−1) 1.45 eV and (−1/−2) 0.11 eV below HSE06's conduction-band bottom.", "These further numbers aren't settled. By DD-RSH-CAM's own states, at +1, 0, −1 and −2, (+1/0) lies 4.35 eV below the conduction-band bottom, (0/−1) lies 2.91 eV below the conduction-band bottom and (−1/−2) lies 0.63 eV below the conduction-band bottom."]}, "run_times": {"this_property": ["Our DFT code, r²SCAN DFPT permittivity and Born charges with their ground state (36 atoms, 25 k-points, further k-points of its own for the field's response): 22 s on 16 vCPUs (AMD EPYC).", "Our DFT code, RPA@r²SCAN dielectric matrix at one q-point with its ground state (36 atoms, 1 k-point, 2,240 empty bands, 100 eV screening cutoff): 1.7 min on 16 vCPUs (Intel Xeon).", "Our DFT code, DD-RSH-CAM single point (36 atoms, 16 k-points): 1.9 min on 16 vCPUs (Intel Xeon).", "Our DFT code, DD-RSH-CAM's screened stand-in single point with band energies (36 atoms, 16 k-points, bands at 2 k-points): 3.1 min on 16 vCPUs (Intel Xeon).", "Our DFT code, r²SCAN single point (36 atoms, 25 k-points): 17 s on 4 vCPUs (Intel Xeon).", "Our DFT code, HSE06 single point with band energies (36 atoms, 16 k-points, bands at 2 k-points): 89 s on 16 vCPUs (AMD EPYC).", "Our DFT code, r²SCAN single point with band energies (36 atoms, 50 k-points, bands at 4 k-points): 13 s on 16 vCPUs (Intel Xeon).", "Our DFT code, r²SCAN DFPT Γ-point phonons, permittivity and Born charges with their ground state (36 atoms, 25 k-points, further k-points of its own for the field's response): 81 s on 16 vCPUs (AMD EPYC).", "pydefect, finite-size charge corrections, 25 runs: 2 to 4 s each on 4 vCPUs, summing to 71 s.", "Its runs, timed or not, include those on the perfect crystal, and the semilocal search for the defect's structures."]}}